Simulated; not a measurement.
{"step": "Ru(cymene)(chd)* → Ru(cyclo[C(C(CH3)2)CHCHC(CH3)CHCH])(chd)* + H*", "covered_by": "CO*, 9 in the cell, or 5.7 a nm²", "abbreviations": {"cymene": "p-cymene, C10H14", "chd": "1,3-cyclohexadiene, C6H8"}, "face": "Ru(0001)", "about": "Part of a network of reactions for the thermal atomic layer deposition of Ru on itself. The slab was cut from the crystal at rev-vdW-DF2's lattice (a = 2.711, c = 4.276 Å), and is 6.4 Å thick, with its lowest 50% of atoms held. In rev-vdW-DF2's tests of this slab with Cl, CO and an adatom, a finer k-mesh than the energies' moved an energy of adsorption by up to 0.01 eV (0.5%), a wider cell (where the site was the same) by 0.01 eV (0.6%), and more held layers by 0.07 eV (3.3%), where the percentages are of those energies' mean size.", "method": "Plane-wave PAW DFT in our DFT code. rev-vdW-DF2 made the structures and vibrations, from starts that learned potentials proposed, and r²SCAN+rVV10, optB88-vdW and RPBE are single points on those structures. optB88-vdW is close kin to rev-vdW-DF2, so their agreement shows little. RPBE has no dispersion, so it binds large fragments too weakly, to the slab and to each other. A star marks what is adsorbed. Energies are electronic, with no zero-point energy unless they say so. PET-MAD ran with D3 dispersion. The slab is Ru100, with its lowest 50 atoms held, in a cell of 1.59 nm² by 27.5 Å, with a dipole correction. Its k-mesh is 2×2 shifted for structures and 3×3 shifted for energies, which are extrapolated from a Gaussian smearing of 0.2 eV. Each energy had a search for lower electronic states. rev-vdW-DF2's also tested for a magnet, and the other methods have spin only where it found one. In a bond or a structure the slab's atoms are marked (s) and the layer's (l), and z is from the slab's highest atom under the layer alone. Atoms count as bonded within 1.22 times the sum of their covalent radii plus 0.1 Å, and hollows of different stacking aren't told apart. Wavenumbers are with the slab held still, so by the reduced mass the stretch of a bond to one of its atoms is too low, by up to about half where that atom is much the lighter. The layer is held still too, so the stretch of a heavy atom's bond to one of its light atoms can be several times too low. The layer's copies are spectators, and whatever the equation names is added to them. Every structure has that same count, which stay whole on the slab but are arranged anew, and its energy is taken against the layer alone, as its own search arranged it, which needn't be the lowest way. What is added can squeeze the spectators into the rest of a small cell, which can cost more than on a wide face at this coverage. Only a metal atom that is added, bare or in a complex, may bond to spectators, and not if one of its ligands is their like. Any other bond to one counts as another species, and so as another step. Whether such a layer would form, or last at a process's temperature, isn't tested here. Each reactant and product is at its lowest found, in a cell of its own with the whole layer. But Ru(cymene)(chd)* was sought by landing the free molecule, so a lower form may lie behind a barrier. A path may pass through such a form, and the values still count from the given one.", "the_layer_alone_in_rev-vdW-DF2": {"copies_by_their_bonds": {"C to 1 Ru": 8, "C to 3 Ru": 1}}, "search": "The learned potential PET-MAD began 18 scans and 40 guesses with the bonds half made, tried tops in 64 further arrangements of the spectators, and refined the lowest. DFT tried 3 of its lowest paths, and a lower one may exist. Moves between sites, of the spectators too, are taken to be faster than the step.", "known_errors": ["Against 15 barriers of small molecules on Ru, Rh, Ir and NiAl, derived from measurements (three are those of functionals that match molecular beams, one of them RPBE), the mean absolute error was 0.41 eV (46% of the mean size) in rev-vdW-DF2, 0.50 (55%) in r²SCAN+rVV10, 0.35 (39%) in optB88-vdW and 0.16 (18%) in RPBE. On average rev-vdW-DF2 put the 7 from the gas 0.56 eV (77%) too low, the 5 splittings on the surface 0.29 eV (31%) too low and the 3 recombinations 0.28 eV (22%) too high. In rev-vdW-DF2, 29 differences between them of over 0.2 eV (0.87 on average) were 58% off, and 86% had the right sign. So rev-vdW-DF2 missed our pass mark (0.2 eV and 25%, with differences under 50% off and 85% right in sign). RPBE met it. Trends between faces are barely tested. No measured case had a halogen, a precursor or a large ligand, or was on Mo or a silicide.", "In all 26 whole reactions that were checked against tabulated enthalpies (of metal halides, carbonyls and RuO₄), all four methods put the way from the gaseous precursor to the film too far uphill, by a mean 1.6 to 1.9 eV a molecule (47% to 57% of the mean size). Their spread doesn't show this error, and how it's shared among the steps is unknown.", "That check is of clean faces. Among spectators only two values were checked, water's binding among O on Ru and CO's barrier to burning among O on Rh (with 0.44 of a layer, against the measured 0.5), and the mean absolute error was 0.18 eV (20% of the mean size) in rev-vdW-DF2, 0.33 (37%) in r²SCAN+rVV10, 0.18 (21%) in optB88-vdW and 0.27 (30%) in RPBE. These are too few for a pass.", "A lower arrangement may exist. A fragment that is no step's reactant has seldom had such a start.", "Of 161 random states and tops on covered faces, a search twice as long from another seed found one lower by over 0.1 eV for 29 (18%), by 1.12 eV at most, and only a higher one for 25. It found one for 1 of the 2 that had none.", "In 14 random cases with no spin in the narrower cells, VASP's r²SCAN+rVV10 gave the saddles' heights over their two ends within 0.008 eV of this program's on average (1.0% of their mean size), and 0.04 eV at worst."], "outcome": "The top is a saddle that was converged on DFT's forces, with a negative curvature along its mode. DFT relaxations from its two sides gave the structures before and after it. Those could stop at 0.05 eV/Å, so either may be a shelf and no true minimum.", "top_above_the_reactants_eV": {"covered": {"rev-vdW-DF2": 0.43, "r²SCAN+rVV10": 0.55, "optB88-vdW": 0.68, "RPBE": 0.99, "range": "0.56 eV, 85% of their mean size (0.25 eV without RPBE)"}, "clean": {"rev-vdW-DF2": 0.25, "r²SCAN+rVV10": 0.25, "optB88-vdW": 0.34, "RPBE": 0.44}}, "top_above_the_free_molecule_eV": {"covered": {"rev-vdW-DF2": -1.63, "r²SCAN+rVV10": -2.01, "optB88-vdW": -1.39, "RPBE": 2.79, "range": "4.80 eV, 246% of their mean size (0.62 eV without RPBE)", "signs": "differ, but only by RPBE's"}, "clean": {"rev-vdW-DF2": -1.58, "r²SCAN+rVV10": -2.09, "optB88-vdW": -1.42, "RPBE": 1.48}}, "rise_of_the_top_from_the_clean_face_eV": {"rev-vdW-DF2": -0.05, "r²SCAN+rVV10": 0.07, "optB88-vdW": 0.04, "RPBE": 1.31, "range": "1.36 eV, 370% of their mean size (0.12 eV without RPBE)", "signs": "differ"}, "rates": {"about": "By transition-state theory, at kT/h over the highest in free energy of the top and the two sides, with no tunnelling, diffusion or count of equivalent paths. Where two fragments meet, a constant is per site, and is to be multiplied by both coverages. The adsorbate's atoms vibrate harmonically on a rigid slab, with imaginary modes and those under 50 cm⁻¹ raised to that, which understates the entropy of what is loosely bound. They leave out the layer's own vibrations and the entropy of its arrangements. The products apart have no energy here, so no rise to them is counted.", "°C": [200, 300, 400], "forward": {"rev-vdW-DF2_zero_point_change_to_the_top_eV": -0.14, "rev-vdW-DF2_prefactor_over_the_top_at_300_°C_per_s": "1.0e+13", "log10_rate_constant_per_s": {"rev-vdW-DF2": [9.9, 10.5, 10.9], "r²SCAN+rVV10": [8.6, 9.4, 10.0], "optB88-vdW": [7.3, 8.3, 9.1], "RPBE": [3.9, 5.5, 6.7], "range": [6.0, 5.0, 4.2], "range_without_RPBE": [2.6, 2.2, 1.8]}}, "from_the_gas": {"about": "Of an ideal gas that is trapped at every collision, and then either leaves or takes this step, on 15 sites a nm². It assumes a free way to where the path begins, which may be a ready hole in the layer, so the real chance may be orders of magnitude lower.", "collisions_per_site_and_s_at_10_Pa": [4500.0, 4100.0, 3800.0], "log10_chance_per_collision_if_the_way_in_is_free": {"rev-vdW-DF2": [0.0, 0.0, 0.0], "r²SCAN+rVV10": [0.0, 0.0, 0.0], "optB88-vdW": [0.0, 0.0, 0.0], "RPBE": [-34.5, -29.5, -26.0], "range": [34.5, 29.5, 26.0], "range_without_RPBE": [0.0, 0.0, 0.0]}}}, "in_rev-vdW-DF2": {"apart": {"Ru(cymene)(chd)*": "C to 1 Ru (×4)"}, "along_the_path": {"before": {"eV_against_the_top_on_the_structures_mesh": -0.38, "parting_C12–H13_Å": 1.15, "bonded": "C to 1 Ru (×4); H to 1 Ru"}, "top": {"eV_against_the_top_on_the_structures_mesh": 0.0, "parting_C12–H13_Å": 1.53, "bonded": "C to 1 Ru (×4); H to 1 Ru"}, "after": {"eV_against_the_top_on_the_structures_mesh": -0.46, "parting_C12–H13_Å": 2.39, "bonded": "C to 1 Ru (×5); H to 3 Ru"}}, "at_the_top": {"bonds_to_the_slab_Å": {"C6–Ru(s)": [2.32], "C9–Ru(s)": [2.26], "C12–Ru(s)": [2.46], "H13–Ru(s)": [1.71], "C22–Ru(s)": [2.23]}, "own_bonds_Å": {"Ru1–C6": 2.29, "C2–C6": 1.51, "Ru1–C7": 2.24, "C6–C7": 1.46, "Ru1–C9": 2.31, "C7–C9": 1.46, "Ru1–C11": 2.24, "C9–C11": 1.47, "C11–C12": 1.49, "C12–C14": 1.52, "C12–C18": 1.52, "Ru1–C22": 2.29, "C11–C22": 1.48, "Ru1–C24": 2.26, "C6–C24": 1.46, "C22–C24": 1.47, "Ru1–C26": 2.15, "Ru1–C28": 2.14, "C26–C28": 1.43, "Ru1–C30": 2.16, "C28–C30": 1.43, "C30–C32": 1.52, "C32–C35": 1.54, "Ru1–C38": 2.15, "C26–C38": 1.43, "C35–C38": 1.52}, "bader_charge_e": 0.12, "bader_charges_e": {"Ru1": 0.63, "C2": 0.03, "C6": -0.14, "C7": -0.16, "C9": -0.17, "C11": -0.09, "C12": -0.06, "C14": 0.01, "C18": 0.03, "C22": -0.2, "C24": -0.16, "C26": -0.1, "C28": -0.1, "C30": -0.1, "C32": 0.05, "C35": 0.06, "C38": -0.1}, "work_function_eV": {"the_layer_alone": 6.2, "with_it": 4.85}, "wavenumbers_cm-1": "859i 38 46 54 78 87 97 105 143 152 160 168 173 194 209 227 234 262 278 280 302 320 361 364 368 385 416 425 428 456 466 478 518 535 554 567 591 603 642 729 777 797 813 824 831 845 853 860 863 882 897 916 926 929 950 978 978 990 995 1003 1017 1039 1045 1053 1093 1100 1125 1134 1139 1158 1216 1220 1228 1243 1268 1272 1299 1313 1339 1343 1346 1364 1375 1383 1385 1399 1402 1412 1416 1418 1421 1436 1441 1448 1453 1727 2729 2781 2909 2922 2933 2954 2955 2973 2977 3003 3011 3029 3039 3042 3042 3063 3066 3074 3079 3107 3111", "to_the_nearest_spectators_Å": ["H15–O(l) 2.23", "H8–O(l) 2.29", "H20–O(l) 2.46"], "structure_Å": "Ru1 0.00 0.00 3.93; C2 2.25 -1.93 2.75; H3 3.21 -1.41 2.83; H4 1.99 -2.36 3.73; H5 2.40 -2.82 2.08; C6 1.16 -1.02 2.23; C7 -0.22 -1.48 2.26; H8 -0.40 -2.52 2.51; C9 -1.37 -0.58 2.16; H10 -2.33 -0.98 2.48; C11 -1.18 0.87 2.23; C12 -2.33 1.79 2.40; H13 -3.18 2.44 1.31; C14 -1.91 3.16 2.93; H15 -2.78 3.79 3.14; H16 -1.26 3.72 2.22; H17 -1.33 3.03 3.86; C18 -3.50 1.23 3.20; H19 -3.18 1.08 4.25; H20 -3.89 0.28 2.82; H21 -4.33 1.95 3.21; C22 0.21 1.37 2.11; H23 0.42 2.39 2.41; C24 1.34 0.43 2.16; H25 2.34 0.84 2.36; C26 -0.24 1.02 5.80; H27 -0.74 1.99 5.86; C28 -0.98 -0.20 5.82; H29 -2.07 -0.20 5.89; C30 -0.20 -1.37 5.59; H31 -0.75 -2.30 5.40; C32 1.14 -1.53 6.27; H33 0.97 -1.79 7.33; H34 1.69 -2.39 5.84; C35 1.98 -0.24 6.15; H36 2.87 -0.41 5.53; H37 2.35 0.10 7.13; C38 1.16 0.88 5.52; H39 1.71 1.79 5.29; Ru(s) 1.40 -0.87 -0.07; Ru(s) -1.32 -0.89 -0.08; Ru(s) -2.67 1.51 -0.02; Ru(s) 0.06 1.50 -0.11; O(l) -3.95 5.62 2.65; O(l) -0.03 -4.77 2.55; O(l) -5.40 -1.66 2.69"}}, "notes": ["In RPBE the reactant lies above the free molecule at this structure, so barriers and rates from that state mean little there."], "doubts": ["The barrier to getting through the layer from the gas has no estimate here, and may be what limits this step."], "run_times": ["a search for a fragment's layers with the learned potential PET-MAD (162 atoms): 6,387 s on 16 vCPUs (Intel Xeon).", "anneals by molecular dynamics, and relaxations with a learned potential, and not DFT (118 atoms): 121 s on one shared H100.", "relaxations with a learned potential, and not DFT (118 atoms): 3 s on one shared H100.", "rev-vdW-DF2 relaxation of a slab in our DFT code, 4 runs (118 atoms): 277 to 931 s each on 16 vCPUs (AMD EPYC, Intel Xeon).", "rev-vdW-DF2 single point on a slab in our DFT code, with a search for lower electronic states, 3 runs (118 atoms): 133 to 1,641 s each on 16 vCPUs (AMD EPYC, Intel Xeon).", "a search for a fragment's poses with the learned potential PET-MAD (139 atoms): 688 s on 16 vCPUs (AMD EPYC).", "a search for a step's saddles with the learned potential PET-MAD, 2 runs (139 to 157 atoms): 743 to 2,048 s each on 16 vCPUs (AMD EPYC, Intel Xeon).", "a search for a fragment's poses among spectators with the learned potential PET-MAD (157 atoms): 1,141 s on 16 vCPUs (Intel Xeon).", "rev-vdW-DF2 search for a saddle and its ends in our DFT code, with the learned potential PET-MAD choosing the steps (157 atoms): 3,376 s on 16 vCPUs (Intel Xeon).", "r²SCAN+rVV10 single point on a slab in our DFT code, with a search for lower electronic states, 2 runs (118 to 157 atoms): 472 to 658 s each on 16 vCPUs (AMD EPYC, Intel Xeon).", "optB88-vdW single point on a slab in our DFT code, with a search for lower electronic states, 2 runs (118 to 157 atoms): 198 to 309 s each on 16 vCPUs (AMD EPYC, Intel Xeon).", "RPBE single point on a slab in our DFT code, with a search for lower electronic states, 2 runs (118 to 157 atoms): 111 to 114 s each on 16 vCPUs (AMD EPYC).", "a run of our DFT code that needed more memory (157 atoms): 779 s on 16 vCPUs (Intel Xeon).", "rev-vdW-DF2 single point on a slab in our DFT code, with a search for lower electronic states (157 atoms): 1,557 s on 32 vCPUs (AMD EPYC).", "rev-vdW-DF2 force constants of an adsorbate by finite differences in our DFT code, 7 runs (157 atoms): 1,302 to 4,305 s each on 16 vCPUs (AMD EPYC, Intel Xeon)."]}